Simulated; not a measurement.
{"reaction": "InCl2(OCH2CF3) → InCl2 + OCH2CF3", "what": "Loss of OCH2CF3 from dichloro(2,2,2-trifluoroethoxo)indium as a radical, in the gas", "ligands": {"OCH2CF3": "2,2,2-trifluoroethoxo"}, "about": "Each species is calculated as one uncharged molecule in vacuum, in its lowest form found, whatever its form in a real solid, liquid or vapour. Molecules are chosen to fill series, and some have never been made.", "series": ["Loss of OCH2CF3 from MCl2(OCH2CF3) as a radical, in the gas", "Loss of X from InCl2X as a radical, in the gas"], "method": {"program": "The DFT code, in Gaussian basis sets, with all electrons and scalar relativity (X2C).", "structures": "Shapes, conformers and spins were searched with the learned potential OrbMol-v2. The lowest few of each spin were then relaxed in PBE0-D3(BJ), which also gave the harmonic vibrations. That used x2c-TZVPPall on C and H, and the energies' basis on other atoms.", "energies": "Single points on those structures, each with a search for lower electronic states, in x2c-TZVPPall (quadruple zeta from K on) with added diffuse functions, and with no counterpoise correction. Open shells are unrestricted, and so is a singlet where that lowers it. Each species has the spin that is lowest in ωB97M-V, which is the main method. ωB97M(2) is a double hybrid.", "CCSD(T)": "On restricted Hartree–Fock orbitals, in x2c-TZVPPall, plus MP2's change on going to x2c-QZVPPall with added diffuse functions. Hf to Hg instead have cc-pwCVTZ-PP and cc-pwCVQZ-PP, with core potentials. The valence is correlated, with any shells just under it, and the rest is frozen. It isn't extrapolated to a complete basis.", "thermal_terms": "An ideal gas at 1 bar, of rigid rotors with PBE0-D3(BJ)'s unscaled harmonic vibrations. The entropy of modes under about 100 cm⁻¹ is damped by Grimme's formula. Only one conformer counts, so entropies and free energies of floppy molecules are rough. All the methods share these terms, and the spin–orbit shift.", "charges_and_bond_orders": "Intrinsic charges and spin populations come from the DFT code's own form of intrinsic atomic orbitals, and bond orders are Wiberg–Mayer indices in similar orbitals.", "spin_orbit_coupling": "Its shift is that of self-consistent two-component PBE0, in a triple-zeta basis with spin–orbit core potentials on heavy atoms. A light degenerate radical has its first-order lowering instead, and a free F, Cl or Br atom has its hydride's shift plus that lowering (an atom's from the DFT code's built-in PBE atom)."}, "check_against_measurements": "This reaction counts as unchecked, as the check had too few cases like it. On 36 measured main-group bond enthalpies (nearly all to H, halogens or alkyls, and none of them to Ga or In), ωB97M-V is off by a mean of 10 kJ/mol (3.1%), and passes the marks that were set beforehand.", "check_of_the_search": "Of 139 random reactions that were searched again, with 2.5 times the effort and other random starts, 0 of 263 species and 2 of 32 saddles came out over 4 kJ/mol lower. The largest fall in a barrier was 41 kJ/mol (13%). The reaction enthalpies moved by a mean of 0.1 kJ/mol (0.04%). That leaves out 1 whose repeat hadn't ended.", "products_less_reactants": {"enthalpy_at_298_K_kJ_per_mol": {"ωB97M-V": 304.7, "PBE0-D3(BJ)": 280.8, "r²SCAN-D4": 282.5, "ωB97M(2)": 312.6, "CCSD(T)": 312.8}, "agreement": "The 5 values agree on its sign. They span 32 kJ/mol, or 11% of ωB97M-V's.", "its_parts_kJ_per_mol": {"ωB97M-V electronic energy": 316.3, "spin–orbit shift": 0.0, "PBE0-D3(BJ) zero-point energy": -11.8, "heating to 298 K": 0.3}, "PBE0-D3(BJ)_entropy_at_298_K_J_per_mol_K": 187, "ωB97M-V_Gibbs_energy_at_1_bar_kJ_per_mol": {"298 K": 249, "500 K": 208, "700 K": 167}, "D3(BJ)_dispersion's_part_of_PBE0's_value_kJ_per_mol": 9.8}, "the_broken_bond_in_PBE0-D3(BJ)": {"ligand": "OCH2CF3", "distances_Å": {"In–O": 1.993}, "bond_order": 0.68, "relaxed_force_constant_N_per_m": 267, "ligand's_intrinsic_charge_e": -0.45, "ligand's_Bader_charge_e": -0.63, "electronic_energy_to_part_the_unrelaxed_fragments_kJ_per_mol": 306, "their_relaxation_afterwards_kJ_per_mol": {"the rest": -4, "the ligand": -10}}, "ceilings_on_the_rate": {"method": "A rough ceiling, as no path was searched: the equilibrium constant, times the rate at which the two products would rejoin if every collision of hard spheres 5 Å across did so, and at most kT/h. A barrier to rejoining, a change of spin or the need to line up makes the real rate lower, perhaps by powers of ten. It's the forward rate alone, in the high-pressure limit, so a small molecule at a reactor's pressure can be far slower, and a surface far faster. The rates aren't checked against measurements, and an error of 10 kJ/mol changes one 8-fold at 300 °C. The methods share their entropies, whose error can be tenfold too, and isn't in the spread.", "200 °C": {"log10_of_the_rate_per_s": {"ωB97M-V": -13.9, "PBE0-D3(BJ)": -11.3, "r²SCAN-D4": -11.4, "ωB97M(2)": -14.8, "CCSD(T)": -14.8}, "spread_across_methods_in_powers_of_ten": 3.5, "in_ωB97M-V": {"set_by": "the products' parting", "ΔH_kJ_per_mol": 303, "log10_of_the_prefactor_of_exp(−ΔH/RT)_per_s": 19.6}}, "300 °C": {"log10_of_the_rate_per_s": {"ωB97M-V": -8.0, "PBE0-D3(BJ)": -5.8, "r²SCAN-D4": -5.9, "ωB97M(2)": -8.7, "CCSD(T)": -8.7}, "spread_across_methods_in_powers_of_ten": 2.9, "in_ωB97M-V": {"set_by": "the products' parting", "ΔH_kJ_per_mol": 302, "log10_of_the_prefactor_of_exp(−ΔH/RT)_per_s": 19.6}}, "400 °C": {"log10_of_the_rate_per_s": {"ωB97M-V": -3.8, "PBE0-D3(BJ)": -1.9, "r²SCAN-D4": -2.1, "ωB97M(2)": -4.4, "CCSD(T)": -4.4}, "spread_across_methods_in_powers_of_ten": 2.5, "in_ωB97M-V": {"set_by": "the products' parting", "ΔH_kJ_per_mol": 301, "log10_of_the_prefactor_of_exp(−ΔH/RT)_per_s": 19.5}}}, "species": [{"species": "InCl2(OCH2CF3)", "name": "dichloro(2,2,2-trifluoroethoxo)indium", "formula": "C2H2Cl2F3InO", "spin": "singlet", "starts_relaxed": {"by the learned potential": 32, "by DFT, until clearly higher": 3}, "in_PBE0-D3(BJ)": {"bonds_to_the_centre": [{"ligand": "Cl", "count": 1, "distances_Å": {"In–Cl": 2.29}, "bond_order": 0.95, "relaxed_force_constant_N_per_m": 233, "ligand's_intrinsic_charge_e": -0.34}, {"ligand": "Cl", "count": 1, "distances_Å": {"In–Cl": 2.304}, "bond_order": 0.91, "relaxed_force_constant_N_per_m": 220, "ligand's_intrinsic_charge_e": -0.36}, {"ligand": "OCH2CF3", "count": 1, "distances_Å": {"In–O": 1.993}, "bond_order": 0.68, "relaxed_force_constant_N_per_m": 267, "ligand's_intrinsic_charge_e": -0.45}], "angles_degrees": {"Cl–In–Cl": [123], "Cl–In–O": [117, 119]}, "centre's_charge_e": {"intrinsic": 1.15, "Bader": 1.74}, "dipole_moment_D": 1.69, "highest_filled_level_eV": -8.76, "orbital_gap_eV": 6.23, "zero_point_energy_kJ_per_mol": 129.5, "entropy_at_298_K_J_per_mol_K": 447, "strongest_harmonic_infrared_bands_[cm⁻¹,km/mol]": [[964, 76], [1137, 85], [1161, 268], [1226, 239], [1327, 132]], "atoms_Å": "In 0.000 0.000 0.000; Cl -0.944 -1.431 -1.518; Cl 1.703 -0.627 1.420; F 1.773 3.959 -0.608; C 0.812 3.060 -0.778; F 1.431 1.876 -1.113; F 0.091 3.407 -1.837; C -0.018 2.854 0.474; O -0.863 1.764 0.340; H 0.690 2.768 1.309; H -0.608 3.764 0.621"}}, {"species": "InCl2", "name": "indium dichloride", "formula": "Cl2In", "spin": "doublet", "⟨S²⟩_in_ωB97M-V": 0.755, "starts_relaxed": {"by the learned potential": 8, "by DFT, until clearly higher": 3}, "in_PBE0-D3(BJ)": {"bonds_to_the_centre": [{"ligand": "Cl", "count": 2, "distances_Å": {"In–Cl": 2.352}, "bond_order": 0.95, "relaxed_force_constant_N_per_m": 178, "ligand's_intrinsic_charge_e": -0.36}], "angles_degrees": {"Cl–In–Cl": [119]}, "centre's_charge_e": {"intrinsic": 0.72, "Bader": 1.12}, "centre's_intrinsic_spin_population": 0.67, "dipole_moment_D": 2.57, "highest_filled_level_eV": -7.11, "orbital_gap_eV": 2.65, "zero_point_energy_kJ_per_mol": 4.5, "entropy_at_298_K_J_per_mol_K": 312, "strongest_harmonic_infrared_bands_[cm⁻¹,km/mol]": [[320, 19], [349, 82]], "atoms_Å": "In 0.000 0.000 0.000; Cl -2.211 -0.617 0.513; Cl 1.285 -1.389 -1.397"}}, {"species": "OCH2CF3", "name": "2,2,2-trifluoroethoxyl radical", "formula": "C2H2F3O", "smiles": "[O]CC(F)(F)F", "spin": "doublet", "⟨S²⟩_in_ωB97M-V": 0.754}], "run_times": ["search over shapes, conformers and spins, with the learned potential OrbMol-v2, 3 runs (3 to 11 atoms): 12 to 94 s each on 4 vCPUs (AMD EPYC, Intel Xeon).", "PBE0-D3(BJ) relaxations and vibrations, in the DFT code (11 atoms): 479 s on 8 vCPUs (AMD EPYC).", "single points in four functionals, with PBE0's charges and bond orders, in the DFT code (11 atoms): 131 s on 8 vCPUs (Intel Xeon).", "PBE0-D3(BJ) relaxations and vibrations, in the DFT code, 2 runs (3 to 8 atoms): 102 to 200 s each on 4 vCPUs (AMD EPYC).", "single points in four functionals, with PBE0's charges and bond orders, in the DFT code, 2 runs (3 to 8 atoms): 43 to 88 s each on 4 vCPUs (AMD EPYC).", "PBE0 single points without and with spin–orbit coupling, in the DFT code, 3 runs (3 to 11 atoms): 17 to 41 s each on 4 vCPUs (AMD EPYC).", "CCSD(T) in a triple-zeta basis, and MP2 in a quadruple-zeta one, in the DFT code (11 atoms): 282 s on 16 vCPUs (AMD EPYC).", "CCSD(T) in a triple-zeta basis, and MP2 in a quadruple-zeta one, in the DFT code, 2 runs (3 to 8 atoms): 14 to 290 s each on 8 vCPUs (AMD EPYC).", "PBE0-D3(BJ) single points of the two unrelaxed fragments, in the DFT code (8 atoms): 13 s on 4 vCPUs (AMD EPYC)."]}